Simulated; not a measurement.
{"material": "amorphous Si₂Tb₂O₇ on monolayer WSe₂", "family": "amorphous insulators on monolayer channels", "design": {"channel": "WSe2", "host": "Si", "guest": "Tb", "share": 0.5, "nitrogen": 0}, "what": "one periodic stack of amorphous Si₂Tb₂O₇ and monolayer WSe₂, with two interfaces", "formula": "Tb22W12H8O81Se24Si22", "method": "A stack is periodic, with one perfect trigonal prismatic sheet of 12 formula units between the two faces of a film of the insulator. The film was melted and quenched alone by the learned potential PET-MAD, with every mass set to 25 u, and four hydrogens on each face, which extra anions balance (two H₂O in an oxide). Restraints kept it within 21 Å, the anions apart, and each hydrogen on an anion near its face. That potential, with D3's dispersion, laid the sheet on the film and set the stack's height. Then r²SCAN+rVV10 relaxed its atoms for up to about eight steps at Γ, and r²SCAN at one other k-point lined up the sheet and the film's middle by the potentials at their atoms. The insulator's edges are medians over 6 cells of the glass alone, which PET-MAD quenched and r²SCAN relaxed. They are from PBE0 with 1/ε∞ of exact exchange, in one snapshot of PET-MAD's zero-point and 300 K vibrations. The sheet is cut from the 2H crystal, as r²SCAN+rVV10 relaxes that. Its edges are the free sheet's in HSE06, each moved as spin–orbit coupling moves r²SCAN's. The code is our DFT code, but for the crystal, the spin–orbit shifts and the glass's ε∞, which are VASP's.", "check_against_measurements": {"summary": "This method failed its check, against 20 barriers for holes by photoemission on MoS₂ and WS₂ of one or more layers. A change of insulator was 1.31 eV off (root mean square), where 0.5 was allowed and predicting no change gives 1.28. The values were 1.0 eV off, and the worst, one each of TiO₂ and ZnO, 2.5 eV. Three changes of channel on silica were 0.95 eV off, against 0.57. Six conduction edges by internal photoemission were from 0.4 eV too low to 1.4 eV too high. These figures are from before hydrogen was tethered to the anions in the melt. The channel's gap, which the barrier for electrons subtracts, is unchecked, as are the density, the permittivity and the bonds.", "properties": {}}, "known_limit": "Where our DFT code holds a lanthanide's 4f shell in the core, it uses pslibrary's PAW files with an added f projector. That projector was set by agreement with VASP, so a repeat in VASP isn't wholly independent.", "caveats": ["The barriers rest on the dipoles of the film's faces, which the potential and the assumed amount of hydrogen set, and the standard errors leave that out. The potential feels no long-range field, and nothing keeps a film unpolarised. So a stack's barriers are for the film's middle, between faces whose own can differ by 2 eV. An insulator that is grown on a sheet may meet it quite differently, and its screening of the sheet's gap isn't included.", "A stack has a gap if r²SCAN gives it over 0.3 eV at its one k-point. The others are averaged in, and the mean is unsound if they are the majority.", "The learned potential treated Tb as Y. DFT has Tb with its 4f shell in the core, so the edges leave out any 4f levels.", "By our own rule, a cell is partly crystallised if its cations' strongest Bragg peak is over half a perfect crystal's. Glassy ones have 0.15 to 0.4 of it, and some lie between.", "The hybrid's gaps of these glasses can miss those of real films by about 2 eV either way. Silica's is 9.9 eV against a measured 8.9 (Afanas'ev and Stesmans, 2000).", "The quick quench leaves defects in some films, such as molecules of water, or silicon with under four anions."], "against_photoemission": "This very pair wasn't compared. In the check's SiO₂ on multilayer WSe₂, the insulator's conduction edge over the channel's valence edge is 0.41 eV below one group's measured value. This design may miss by another amount.", "this_stack": {"electron_barrier_ev": 1.96, "hole_barrier_ev": 3.52, "r2scan_gap_at_one_k_point_ev": 2.251}, "mean_of_all_stacks": {"electron_barrier_ev": 2.011, "hole_barrier_ev": 3.469, "percent_with_a_gap": 100.0}, "partly_crystallised": false, "strongest_bragg_peak_of_the_cations": 0.184, "closest_pair_across_without_hydrogen": {"atoms": "Se–O", "angstrom": 2.8}, "hydrogens_on_no_anion": 0, "quench_ps": 13.8, "structure_from_learned_potential": {"lattice_angstrom": [[11.424, 0.0, 0.0], [-5.712, 9.894, 0.0], [0.0, 0.0, 23.982]], "sites_fractional": [["W", 0.1687, 0.6563, 0.0725], ["Se", 0.8364, 0.3252, 0.0014], ["Se", 0.8357, 0.3241, 0.1402], ["W", 0.3359, 0.9924, 0.0722], ["Se", 0.0042, 0.6588, 0.0025], ["Se", 0.0019, 0.6568, 0.1408], ["W", 0.1692, 0.1577, 0.0716], ["Se", 0.8366, 0.8244, 0.002], ["Se", 0.8351, 0.8254, 0.1408], ["W", 0.3358, 0.4908, 0.0716], ["Se", 0.0032, 0.1576, 0.0017], ["Se", 0.0017, 0.1579, 0.1403], ["W", 0.5027, 0.8233, 0.0719], ["Se", 0.17, 0.492, 0.0021], ["Se", 0.168, 0.4889, 0.1405], ["W", 0.5024, 0.3245, 0.0713], ["Se", 0.1693, 0.9906, 0.0029], ["Se", 0.1687, 0.9916, 0.1415], ["W", 0.669, 0.6575, 0.0715], ["Se", 0.3354, 0.3239, 0.0021], ["Se", 0.3357, 0.3241, 0.141], ["W", 0.8358, 0.9912, 0.0709], ["Se", 0.5023, 0.6574, 0.0022], ["Se", 0.5028, 0.6573, 0.1416], ["W", 0.6687, 0.1591, 0.0705], ["Se", 0.3358, 0.823, 0.0045], ["Se", 0.3365, 0.8256, 0.1415], ["W", 0.8357, 0.4911, 0.0712], ["Se", 0.5007, 0.1568, 0.0017], ["Se", 0.5036, 0.1592, 0.141], ["W", 0.0025, 0.8246, 0.072], ["Se", 0.6691, 0.491, 0.0019], ["Se", 0.6694, 0.4911, 0.1407], ["W", 0.0027, 0.3245, 0.0708], ["Se", 0.6681, 0.9905, 0.0018], ["Se", 0.6688, 0.9926, 0.1388], ["Si", 0.1867, 0.8553, 0.8522], ["O", 0.1289, 0.7314, 0.7189], ["O", 0.9866, 0.2639, 0.7651], ["O", 0.781, 0.7912, 0.7614], ["O", 0.3064, 0.91, 0.8998], ["Si", 0.1212, 0.2327, 0.4278], ["O", 0.2627, 0.3077, 0.8505], ["O", 0.0572, 0.0875, 0.4627], ["O", 0.171, 0.7453, 0.4261], ["O", 0.4761, 0.2259, 0.8442], ["Tb", 0.4102, 0.1947, 0.5445], ["Si", 0.1368, 0.1769, 0.6173], ["O", 0.727, 0.7498, 0.8616], ["Si", 0.8875, 0.4214, 0.483], ["O", 0.7484, 0.8216, 0.6297], ["Si", 0.1746, 0.6207, 0.7188], ["O", 0.684, 0.3488, 0.7107], ["O", 0.5025, 0.766, 0.6214], ["Si", 0.1166, 0.5224, 0.2875], ["Tb", 0.1946, 0.5541, 0.445], ["Tb", 0.6129, 0.8271, 0.7057], ["O", 0.5244, 0.6606, 0.784], ["Tb", 0.932, 0.9464, 0.8325], ["O", 0.8174, 0.8637, 0.5042], ["O", 0.1273, 0.1295, 0.2763], ["Si", 0.3733, 0.5765, 0.3282], ["O", 0.9562, 0.735, 0.4735], ["O", 0.0288, 0.4065, 0.8571], ["Tb", 0.7032, 0.8511, 0.3081], ["O", 0.2555, 0.957, 0.5333], ["O", 0.2163, 0.5439, 0.346], ["Tb", 0.8354, 0.9993, 0.4255], ["O", 0.7759, 0.2283, 0.8282], ["O", 0.9143, 0.5066, 0.791], ["O", 0.2268, 0.2255, 0.3826], ["O", 0.2513, 0.5566, 0.5933], ["O", 0.5359, 0.1312, 0.4924], ["O", 0.402, 0.7368, 0.4343], ["Si", 0.6412, 0.3695, 0.3631], ["Tb", 0.9629, 0.1685, 0.3007], ["O", 0.4273, 0.867, 0.5322], ["O", 0.1124, 0.6871, 0.8563], ["Tb", 0.3199, 0.4756, 0.7932], ["O", 0.9441, 0.1333, 0.8592], ["O", 0.575, 0.0436, 0.2683], ["Tb", 0.7267, 0.6314, 0.4728], ["Si", 0.925, 0.2493, 0.8299], ["Tb", 0.031, 0.9334, 0.5208], ["O", 0.8566, 0.4533, 0.6128], ["O", 0.9506, 0.5122, 0.426], ["Si", 0.6138, 0.0841, 0.3335], ["Tb", 0.3833, 0.9281, 0.4449], ["Tb", 0.8944, 0.5358, 0.6999], ["O", 0.5965, 0.5718, 0.6706], ["O", 0.4343, 0.052, 0.6119], ["O", 0.9908, 0.5419, 0.3072], ["O", 0.2232, 0.6454, 0.2506], ["O", 0.9905, 0.2097, 0.392], ["Si", 0.7414, 0.4572, 0.577], ["O", 0.0546, 0.3696, 0.2679], ["Si", 0.8898, 0.6003, 0.3115], ["Tb", 0.2813, 0.1478, 0.7905], ["O", 0.7299, 0.5977, 0.5755], ["O", 0.4721, 0.974, 0.3629], ["Si", 0.6677, 0.6669, 0.7996], ["O", 0.1801, 0.568, 0.7825], ["Si", 0.3508, 0.9186, 0.5728], ["Tb", 0.0388, 0.3972, 0.5991], ["O", 0.7331, 0.4806, 0.3135], ["O", 0.3016, 0.2424, 0.6159], ["Tb", 0.4748, 0.3444, 0.6804], ["O", 0.33, 0.675, 0.6971], ["Tb", 0.6529, 0.1683, 0.6522], ["O", 0.7985, 0.0128, 0.2453], ["O", 0.3435, 0.3461, 0.7429], ["O", 0.6644, 0.9963, 0.4716], ["Si", 0.3411, 0.6909, 0.626], ["O", 0.3618, 0.4623, 0.2842], ["O", 0.5528, 0.9801, 0.7038], ["Tb", 0.6319, 0.8572, 0.5466], ["Si", 0.5126, 0.6894, 0.4281], ["O", 0.8052, 0.2594, 0.4785], ["O", 0.1966, 0.89, 0.2874], ["O", 0.8728, 0.2389, 0.6636], ["O", 0.0679, 0.0106, 0.6083], ["O", 0.2914, 0.0502, 0.4056], ["Si", 0.9359, 0.1785, 0.7072], ["Si", 0.05, 0.5427, 0.825], ["O", 0.4759, 0.2916, 0.3593], ["O", 0.5955, 0.3321, 0.595], ["O", 0.0707, 0.1799, 0.6793], ["O", 0.0688, 0.0108, 0.7636], ["O", 0.0662, 0.4961, 0.683], ["O", 0.871, 0.7011, 0.6657], ["O", 0.6948, 0.0978, 0.5692], ["Tb", 0.3607, 0.858, 0.28], ["Si", 0.6717, 0.1248, 0.5044], ["Tb", 0.6805, 0.3404, 0.8023], ["Tb", 0.3433, 0.9374, 0.709], ["O", 0.671, 0.2421, 0.3547], ["Si", 0.0106, 0.6792, 0.4236], ["Si", 0.7292, 0.671, 0.6365], ["O", 0.0805, 0.2414, 0.5742], ["O", 0.1864, 0.3711, 0.4605], ["O", 0.2699, 0.9312, 0.7957], ["O", 0.6831, 0.4668, 0.4167], ["Tb", 0.1222, 0.9818, 0.3389], ["O", 0.4322, 0.5548, 0.3873], ["O", 0.946, 0.7034, 0.3668], ["O", 0.9084, 0.9503, 0.3442], ["O", 0.402, 0.1444, 0.72], ["O", 0.8284, 0.0182, 0.7163], ["O", 0.2805, 0.7984, 0.6206], ["O", 0.0263, 0.4751, 0.5166], ["O", 0.7316, 0.0451, 0.3491], ["O", 0.4723, 0.7289, 0.3054], ["O", 0.0787, 0.9028, 0.8668], ["O", 0.9027, 0.7028, 0.2611], ["O", 0.3932, 0.274, 0.4683], ["Tb", 0.9521, 0.9231, 0.6908], ["O", 0.6626, 0.7793, 0.3995], ["O", 0.7814, 0.4622, 0.5116], ["Si", 0.3579, 0.2153, 0.4064], ["O", 0.6591, 0.5241, 0.8029], ["O", 0.549, 0.6598, 0.4905], ["H", 0.348, 0.4786, 0.2461], ["H", 0.7277, 0.0373, 0.2413], ["H", 0.2128, 0.2115, 0.2711], ["H", 0.9983, 0.768, 0.2544], ["H", 0.7005, 0.6992, 0.8959], ["H", 0.4644, 0.272, 0.8756], ["H", 0.383, 0.9957, 0.8894], ["H", 0.1924, 0.2784, 0.8782]]}, "structure_after_r2scan": {"lattice_angstrom": [[11.424, 0.0, 0.0], [-5.712, 9.894, 0.0], [0.0, 0.0, 23.982]], "sites_fractional": [["W", 0.2481, 0.7343, 0.0679], ["Se", 0.9157, 0.4036, 0.997], ["Se", 0.9161, 0.4025, 0.1366], ["W", 0.4161, 0.0701, 0.0684], ["Se", 0.0828, 0.7355, 0.998], ["Se", 0.082, 0.7357, 0.1373], ["W", 0.2488, 0.2354, 0.0668], ["Se", 0.9152, 0.902, 0.9971], ["Se", 0.916, 0.9033, 0.1368], ["W", 0.4152, 0.5684, 0.0672], ["Se", 0.0823, 0.2354, 0.9969], ["Se", 0.0818, 0.2357, 0.1364], ["W", 0.5844, 0.9032, 0.0691], ["Se", 0.2494, 0.5699, 0.997], ["Se", 0.2482, 0.5664, 0.1366], ["W", 0.5817, 0.402, 0.067], ["Se", 0.2498, 0.0683, 0.9976], ["Se", 0.2479, 0.0693, 0.1373], ["W", 0.7493, 0.7358, 0.0675], ["Se", 0.4153, 0.4024, 0.9971], ["Se", 0.4152, 0.4017, 0.1368], ["W", 0.9154, 0.0692, 0.0666], ["Se", 0.5824, 0.7369, 0.9985], ["Se", 0.5827, 0.7342, 0.1379], ["W", 0.7485, 0.2372, 0.0664], ["Se", 0.419, 0.9029, 0.0008], ["Se", 0.4144, 0.9012, 0.1384], ["W", 0.9159, 0.5696, 0.0673], ["Se", 0.5805, 0.2349, 0.9972], ["Se", 0.5836, 0.2375, 0.1373], ["W", 0.0821, 0.902, 0.0671], ["Se", 0.7491, 0.5693, 0.9975], ["Se", 0.7483, 0.5682, 0.1368], ["W", 0.0824, 0.4023, 0.0664], ["Se", 0.7475, 0.0684, 0.9973], ["Se", 0.7512, 0.0741, 0.1356], ["Si", 0.1623, 0.8247, 0.8538], ["O", 0.0978, 0.7062, 0.7195], ["O", 0.9614, 0.2356, 0.7675], ["O", 0.7531, 0.7654, 0.7634], ["O", 0.2836, 0.8564, 0.8986], ["Si", 0.1081, 0.2198, 0.429], ["O", 0.2345, 0.2772, 0.8558], ["O", 0.0443, 0.0737, 0.4633], ["O", 0.1532, 0.733, 0.4277], ["O", 0.4482, 0.1932, 0.8472], ["Tb", 0.3852, 0.1795, 0.544], ["Si", 0.111, 0.1498, 0.6207], ["O", 0.6998, 0.7096, 0.8628], ["Si", 0.8669, 0.4053, 0.4833], ["O", 0.722, 0.7993, 0.6307], ["Si", 0.1466, 0.5978, 0.7198], ["O", 0.6544, 0.32, 0.7107], ["O", 0.4761, 0.7463, 0.6224], ["Si", 0.1039, 0.5097, 0.2889], ["Tb", 0.1773, 0.5396, 0.4471], ["Tb", 0.5841, 0.8008, 0.7078], ["O", 0.496, 0.6304, 0.7855], ["Tb", 0.9059, 0.9142, 0.8397], ["O", 0.7977, 0.8506, 0.5058], ["O", 0.1013, 0.0951, 0.2757], ["Si", 0.3569, 0.5632, 0.3298], ["O", 0.9348, 0.7213, 0.4719], ["O", 0.0059, 0.379, 0.8577], ["Tb", 0.6864, 0.8408, 0.3092], ["O", 0.2347, 0.9416, 0.5334], ["O", 0.2007, 0.5321, 0.3481], ["Tb", 0.8194, 0.9896, 0.4276], ["O", 0.7504, 0.1978, 0.8303], ["O", 0.8832, 0.4715, 0.7918], ["O", 0.2116, 0.2135, 0.3823], ["O", 0.2261, 0.5344, 0.5945], ["O", 0.5159, 0.1181, 0.4941], ["O", 0.3836, 0.7235, 0.4344], ["Si", 0.629, 0.3613, 0.3609], ["Tb", 0.9537, 0.1551, 0.3018], ["O", 0.4064, 0.8513, 0.5333], ["O", 0.0737, 0.6562, 0.8563], ["Tb", 0.2881, 0.4471, 0.7998], ["O", 0.92, 0.1056, 0.8623], ["O", 0.5698, 0.0343, 0.2681], ["Tb", 0.7051, 0.6162, 0.4735], ["Si", 0.9001, 0.2203, 0.8321], ["Tb", 0.0095, 0.9175, 0.523], ["O", 0.8287, 0.4278, 0.6132], ["O", 0.9338, 0.4983, 0.4271], ["Si", 0.6045, 0.0765, 0.3333], ["Tb", 0.3686, 0.916, 0.4447], ["Tb", 0.8635, 0.5078, 0.7013], ["O", 0.5684, 0.5507, 0.6709], ["O", 0.409, 0.0324, 0.6135], ["O", 0.9676, 0.51, 0.3086], ["O", 0.2033, 0.6383, 0.2532], ["O", 0.9776, 0.1995, 0.3937], ["Si", 0.7158, 0.436, 0.577], ["O", 0.061, 0.3604, 0.268], ["Si", 0.88, 0.5848, 0.3092], ["Tb", 0.2513, 0.1198, 0.7958], ["O", 0.7059, 0.5777, 0.5759], ["O", 0.4623, 0.9671, 0.3626], ["Si", 0.6399, 0.636, 0.7993], ["O", 0.1523, 0.5446, 0.7833], ["Si", 0.3271, 0.9008, 0.5733], ["Tb", 0.0128, 0.3714, 0.6001], ["O", 0.72, 0.4728, 0.3112], ["O", 0.2758, 0.2201, 0.6191], ["Tb", 0.4467, 0.3226, 0.6841], ["O", 0.3024, 0.6573, 0.6976], ["Tb", 0.6268, 0.1456, 0.6533], ["O", 0.7894, 0.9997, 0.246], ["O", 0.3115, 0.3201, 0.747], ["O", 0.6392, 0.9796, 0.4718], ["Si", 0.3146, 0.6708, 0.6265], ["O", 0.345, 0.4542, 0.2837], ["O", 0.5252, 0.9569, 0.7052], ["Tb", 0.6106, 0.8413, 0.5485], ["Si", 0.4955, 0.6778, 0.429], ["O", 0.7855, 0.2429, 0.4779], ["O", 0.1871, 0.8799, 0.2893], ["O", 0.8482, 0.2162, 0.6661], ["O", 0.0468, 0.9843, 0.6126], ["O", 0.2806, 0.0422, 0.4062], ["Si", 0.9089, 0.1524, 0.7092], ["Si", 0.0199, 0.5124, 0.8257], ["O", 0.4634, 0.2825, 0.3578], ["O", 0.569, 0.3135, 0.5951], ["O", 0.0445, 0.1541, 0.6821], ["O", 0.0378, 0.9815, 0.7688], ["O", 0.0399, 0.4718, 0.6841], ["O", 0.8416, 0.6751, 0.6672], ["O", 0.676, 0.0843, 0.5694], ["Tb", 0.3529, 0.85, 0.2789], ["Si", 0.651, 0.1099, 0.5048], ["Tb", 0.648, 0.3043, 0.8029], ["Tb", 0.3156, 0.9145, 0.7098], ["O", 0.6602, 0.2349, 0.3532], ["Si", 0.9928, 0.6648, 0.4236], ["Si", 0.7022, 0.6486, 0.6372], ["O", 0.0517, 0.2096, 0.5763], ["O", 0.1736, 0.3569, 0.463], ["O", 0.2433, 0.9022, 0.7973], ["O", 0.6725, 0.4586, 0.4145], ["Tb", 0.1037, 0.9609, 0.3425], ["O", 0.4183, 0.5425, 0.3887], ["O", 0.9376, 0.6899, 0.3643], ["O", 0.8907, 0.936, 0.3481], ["O", 0.3765, 0.1222, 0.7246], ["O", 0.7999, 0.9923, 0.7169], ["O", 0.2532, 0.7774, 0.6198], ["O", 0.0042, 0.4566, 0.5179], ["O", 0.7215, 0.0375, 0.3504], ["O", 0.4558, 0.7178, 0.3092], ["O", 0.068, 0.8871, 0.8716], ["O", 0.909, 0.6888, 0.2578], ["O", 0.3837, 0.2693, 0.4668], ["Tb", 0.9247, 0.8956, 0.6948], ["O", 0.6465, 0.7682, 0.4018], ["O", 0.7588, 0.4439, 0.5117], ["Si", 0.3459, 0.2072, 0.4052], ["O", 0.6325, 0.4934, 0.7969], ["O", 0.5285, 0.6472, 0.492], ["H", 0.2569, 0.4054, 0.2652], ["H", 0.7204, 0.0259, 0.2399], ["H", 0.1733, 0.1352, 0.2488], ["H", 0.0071, 0.7529, 0.2551], ["H", 0.6694, 0.6573, 0.8967], ["H", 0.4369, 0.2197, 0.8841], ["H", 0.366, 0.9387, 0.8896], ["H", 0.1633, 0.2467, 0.8833]]}, "definitions": "The barrier for holes is the channel's valence edge less the insulator's, and that for electrons is the insulator's conduction edge less the channel's. By our own rule, the glass's valence edge passes over one filled level for every 20 anions, which in oxides usually puts it 0.2 to 0.7 eV under the highest, and with nitrogen can put it further. Its conduction edge passes over up to as many empty levels that are spread over fewer than ten atoms.", "run_times": ["r²SCAN and HSE06 on the channel in our DFT code, 2 runs (3 to 12 atoms): 24 to 45 s each on 16 vCPUs (AMD EPYC, Intel Xeon).", "melt, quench and vibrations of the glass with PET-MAD, 6 runs (110 atoms): 1,655 to 3,302 s each on 4 vCPUs (AMD EPYC).", "r²SCAN relaxation of the glass in our DFT code, 6 runs (110 atoms): 213 to 869 s each on 16 vCPUs (AMD EPYC, Intel Xeon).", "levels of the glass in our DFT code, once with HSE06 and twice with dielectric-dependent PBE0, 6 runs (110 atoms): 219 to 631 s each on 16 vCPUs (AMD EPYC, Intel Xeon).", "melt and quench of the film with PET-MAD, 16 runs (133 atoms): 853 to 1,870 s each on 4 vCPUs (AMD EPYC, Intel Xeon).", "relaxation of the sheet on the film with PET-MAD and D3, 16 runs (169 atoms): 360 to 782 s each on 4 vCPUs (AMD EPYC).", "r²SCAN+rVV10 relaxation of the stack in our DFT code, 16 runs (169 atoms): 88 to 264 s each on 16 vCPUs (AMD EPYC, Intel Xeon)."]}